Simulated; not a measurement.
{"material": "amorphous SiO₂/largely crystalline HfO₂ with an oxide layer of 50% Ge and 50% Mo", "family": "dipole layers between amorphous silica and largely crystalline hafnia", "design": {"dopant": "Mo", "codopant": "Ge", "share": 50}, "added_cations_1e14_per_cm2": {"Ge": 3.63, "Mo": 3.63}, "method": "Learned potentials made this structure. NEP89 quenched the two films, and PET-MAD relaxed them, and then, with every mass set to 25 u, melted the middle of the stack at 5000 K, held it at 3200 K for 4.5 ps, cooled it to 1400 K in 9 ps and then to 100 K, and relaxed it. r²SCAN at 500 eV (PAW, Γ point, dipole correction) then relaxed it for up to 12 steps, towards 0.12 eV/Å. Atoms tagged 0 stayed where the potentials put them, and those tagged 2 moved as one body. The undoped stacks' and crystalline oxides' values were calculated beforehand in the DFT code, with the same PAW files. A threshold shift is the vacuum step of a blank, which is the same stack with a layer of HfO₂, less this stack's.", "check_against_measurements": "This method missed its check: for six elements, differences between mean shifts were 0.32 V off, where 0.25 was allowed and predicting no change gives 0.44. That supports a large change's direction, and not its size. The other quantities are unchecked. No measured shift was compared for Ge. No measured shift was compared for Mo.", "limits": "There is no silicon channel, gate metal or fixed charge, and the layer was put at the interface by hand. The potentials have no explicit long-range electrostatics. PET-MAD's energies favour large dipoles more than r²SCAN's do, so it probably exaggerates differences between layers. The slab's free faces can set its gap. The melt's height is fixed by an assumed volume for each oxide, which the added thickness mostly repeats.", "note": "This is one small glass. Its step scatters from glass to glass by 0.6 to 1.2 V, depending on the layer, so only the mean of many is a prediction. A state's shares are as the DFT code divides it among the atoms, and another division would give other shares.", "zero_of_the_shifts": "The blank only adds HfO₂ to HfO₂, which should shift nothing, yet its vacuum step lies 0.26 ± 0.05 V from that of the stack with no layer, for an unknown cause. So the zero of these shifts is unsure by about that much, and those from the blank were mostly more negative than the measured ones.", "threshold_shift_of_all_cells_V": {"mean": -0.362, "standard_error": 0.067, "cells": 127, "mean_from_the_stack_with_no_layer": -0.097}, "r2SCAN": {"vacuum_step_hafnia_less_silica_eV": -2.303, "slab_gap_eV": 2.527, "highest_filled_state_shares": {"Si": 0.0, "O": 0.96, "Hf": 0.03, "Mo": 0.01, "Ge": 0.01}, "lowest_empty_state_shares": {"Si": 0.0, "O": 0.37, "Hf": 0.05, "Mo": 0.57, "Ge": 0.0}, "threshold_shift_V": 0.759, "largest_force_left_eV_per_angstrom": 0.119, "dopants": {"Ge": {"effective_coordination_number": 4.05, "oxygen_bond_angstrom": 1.766, "share_of_its_oxygens_on_Si": 0.12, "share_of_its_oxygens_on_Hf": 0.75}, "Mo": {"effective_coordination_number": 3.8, "oxygen_bond_angstrom": 1.774, "share_of_its_oxygens_on_Si": 0.0, "share_of_its_oxygens_on_Hf": 0.47}}, "Si_O_Si_bridges": 47, "oxygens_on_one_Si": 2, "O_O_bonds": 0}, "structure_from_the_learned_potentials": {"cell_angstrom": [10.5, 10.5, 30.0], "elements": "Si O Si Si Si O O O O Si O O Si O O O O O Si O O Si O O Si Si O Si O Si O O O O Si O O Si O Si O O O Si Si O Si Si Si O Si O O O Si O O O O O O O O Si O O O O O Si O O Hf O Hf O O O O O O Hf O O O Hf Hf O Hf O O Hf Hf Hf O O Hf O Hf O O Hf Hf Hf O Hf O O O Hf O O Hf Hf Hf O O O O O O Hf O O Hf O O O O O O O O O O Hf O O Hf Hf O O O O O O O O O O O O Mo O Ge O O O O O Ge O Ge O Mo O Mo Mo O O O Ge", "tags": "0000100111000100000111001101100111011011100001101100001110011011110010002212121222122121222221112111211221222211221221211221112222211111121111111111111111111111111111111111", "positions_angstrom": [[8.664, 9.329, 6.285], [10.185, 8.838, 6.224], [7.684, 6.596, 6.138], [7.259, 2.282, 8.564], [7.853, 9.522, 12.87], [2.057, 10.131, 6.206], [5.978, 1.662, 7.771], [2.281, 6.005, 11.471], [4.377, 7.566, 11.974], [2.787, 2.383, 9.119], [9.453, 3.037, 5.292], [3.985, 9.291, 7.682], [4.941, 5.082, 6.312], [10.076, 10.395, 9.661], [10.035, 4.465, 7.541], [1.264, 8.725, 8.27], [8.048, 9.364, 7.805], [1.68, 3.224, 8.338], [7.469, 8.053, 8.605], [3.745, 10.135, 12.522], [3.495, 7.387, 9.526], [2.115, 10.175, 12.422], [6.226, 5.941, 5.795], [8.746, 0.332, 5.675], [5.194, 4.38, 9.269], [3.72, 6.527, 10.898], [8.416, 2.32, 7.449], [9.12, 0.855, 10.59], [4.162, 3.157, 9.296], [5.539, 1.998, 6.225], [4.389, 0.881, 5.954], [9.963, 6.073, 11.894], [0.024, 7.926, 10.394], [7.834, 1.378, 9.766], [3.386, 0.126, 6.996], [2.184, 2.1, 10.572], [0.452, 4.91, 9.936], [2.026, 5.938, 6.159], [8.547, 0.136, 11.916], [4.844, 9.137, 11.833], [6.696, 3.708, 9.19], [6.88, 1.986, 5.302], [7.811, 8.13, 5.537], [4.512, 8.522, 8.983], [0.859, 4.606, 8.455], [4.768, 2.885, 12.133], [1.027, 2.322, 11.672], [1.22, 8.806, 6.649], [0.818, 5.265, 11.456], [4.808, 5.359, 10.522], [9.922, 4.499, 5.912], [8.8, 5.603, 5.516], [1.813, 5.718, 7.76], [5.887, 7.891, 8.464], [9.242, 7.421, 11.23], [1.014, 3.847, 12.259], [6.844, 6.598, 15.406], [4.932, 5.23, 7.915], [3.539, 5.602, 5.693], [1.789, 9.669, 10.89], [1.39, 1.116, 12.704], [0.9, 5.006, 5.395], [4.887, 9.491, 10.239], [0.707, 9.217, 9.742], [8.015, 7.728, 10.128], [8.702, 8.163, 12.561], [4.967, 3.49, 6.001], [1.839, 7.519, 5.906], [1.567, 9.228, 13.636], [8.409, 1.913, 5.878], [7.998, 6.759, 7.753], [3.024, 1.074, 8.239], [6.242, 5.238, 23.183], [7.354, 3.488, 22.892], [4.898, 0.102, 20.589], [10.075, 10.486, 22.695], [5.774, 8.822, 21.108], [7.684, 1.739, 24.706], [3.485, 1.727, 20.661], [4.875, 1.735, 24.658], [10.074, 3.481, 22.69], [3.578, 10.485, 24.281], [5.876, 5.191, 20.907], [2.106, 10.484, 22.889], [7.355, 10.49, 22.893], [10.13, 7.008, 17.235], [0.99, 1.735, 23.172], [8.737, 4.984, 20.463], [0.992, 8.735, 23.174], [2.433, 8.736, 24.704], [2.433, 1.738, 24.697], [8.83, 3.485, 24.279], [0.992, 5.234, 23.172], [7.307, 4.941, 19.011], [8.84, 1.757, 20.067], [8.543, 9.11, 20.283], [6.243, 8.739, 23.181], [3.49, 4.522, 19.532], [9.335, 7.357, 20.673], [10.456, 7.03, 19.142], [4.826, 10.488, 22.698], [5.166, 7.122, 20.34], [10.079, 3.457, 20.47], [8.829, 10.488, 24.281], [7.686, 5.236, 24.708], [2.756, 1.873, 16.438], [10.127, 1.736, 24.651], [4.876, 5.237, 24.657], [2.104, 6.985, 22.89], [6.239, 1.738, 23.182], [10.388, 10.446, 15.651], [2.151, 2.165, 18.294], [3.578, 6.984, 24.282], [3.576, 3.485, 24.281], [9.974, 10.418, 20.592], [10.073, 6.984, 22.691], [4.876, 8.735, 24.654], [5.985, 9.097, 16.438], [2.433, 5.235, 24.703], [0.346, 2.563, 16.218], [8.205, 3.348, 17.855], [8.832, 6.986, 24.282], [7.686, 8.742, 24.708], [0.841, 1.784, 20.987], [4.762, 3.372, 20.575], [3.176, 7.034, 20.463], [4.825, 6.986, 22.698], [10.128, 5.233, 24.647], [4.825, 3.486, 22.699], [2.105, 3.487, 22.886], [10.128, 8.731, 24.65], [7.462, 5.292, 13.005], [3.378, 10.183, 19.286], [1.004, 5.059, 20.926], [6.052, 1.704, 21.082], [4.522, 9.885, 17.451], [8.12, 0.721, 17.088], [7.354, 6.989, 22.898], [7.361, 1.612, 18.678], [6.702, 7.489, 17.328], [5.961, 0.145, 18.866], [0.41, 8.668, 21.171], [5.576, 5.563, 17.743], [6.089, 3.224, 19.072], [3.336, 3.959, 16.581], [10.043, 2.1, 11.054], [3.771, 6.568, 15.936], [2.636, 10.239, 16.227], [7.991, 9.86, 14.436], [8.371, 5.901, 17.509], [8.493, 4.036, 15.331], [0.747, 0.006, 19.135], [3.746, 5.512, 17.24], [0.15, 5.272, 16.261], [2.22, 5.751, 19.844], [5.929, 1.281, 14.045], [2.144, 6.1, 18.078], [0.053, 3.863, 18.562], [3.191, 2.239, 14.466], [4.527, 1.318, 16.936], [1.29, 9.435, 15.361], [5.581, 4.087, 14.717], [2.118, 1.041, 19.592], [0.934, 7.929, 16.095], [7.149, 5.029, 14.631], [8.644, 8.443, 16.886], [9.839, 3.798, 16.848], [4.85, 2.559, 13.792], [7.148, 6.987, 19.425], [6.292, 9.332, 12.495], [4.918, 7.962, 18.458], [8.72, 10.016, 15.999]]}, "structure_after_r2SCAN": {"cell_angstrom": [10.5, 10.5, 30.0], "elements": "Si O Si Si Si O O O O Si O O Si O O O O O Si O O Si O O Si Si O Si O Si O O O O Si O O Si O Si O O O Si Si O Si Si Si O Si O O O Si O O O O O O O O Si O O O O O Si O O Hf O Hf O O O O O O Hf O O O Hf Hf O Hf O O Hf Hf Hf O O Hf O Hf O O Hf Hf Hf O Hf O O O Hf O O Hf Hf Hf O O O O O O Hf O O Hf O O O O O O O O O O Hf O O Hf Hf O O O O O O O O O O O O Mo O Ge O O O O O Ge O Ge O Mo O Mo Mo O O O Ge", "tags": "0000100111000100000111001101100111011011100001101100001110011011110010002212121222122121222221112111211221222211221221211221112222211111121111111111111111111111111111111111", "positions_angstrom": [[8.664, 9.329, 6.285], [10.185, 8.838, 6.224], [7.684, 6.596, 6.138], [7.259, 2.282, 8.564], [7.867, 9.527, 12.772], [2.057, 10.131, 6.206], [5.978, 1.662, 7.771], [2.313, 5.982, 11.479], [4.375, 7.586, 11.963], [2.795, 2.389, 9.11], [9.453, 3.037, 5.292], [3.985, 9.291, 7.682], [4.941, 5.082, 6.312], [10.116, 10.456, 9.557], [10.035, 4.465, 7.541], [1.264, 8.725, 8.27], [8.048, 9.364, 7.805], [1.68, 3.224, 8.338], [7.469, 8.053, 8.605], [3.751, 10.165, 12.492], [3.503, 7.379, 9.525], [2.126, 10.188, 12.3], [6.226, 5.941, 5.795], [8.746, 0.332, 5.675], [5.206, 4.38, 9.261], [3.736, 6.524, 10.892], [8.416, 2.32, 7.449], [9.152, 0.868, 10.511], [4.164, 3.169, 9.263], [5.539, 1.998, 6.225], [4.389, 0.881, 5.954], [10.004, 6.1, 11.89], [0.024, 8.026, 10.453], [7.829, 1.38, 9.759], [3.386, 0.126, 6.996], [2.216, 2.137, 10.585], [0.467, 4.919, 9.94], [2.026, 5.938, 6.159], [8.612, 0.065, 11.79], [4.843, 9.154, 11.805], [6.708, 3.714, 9.183], [6.88, 1.986, 5.302], [7.811, 8.13, 5.537], [4.512, 8.522, 8.983], [0.859, 4.606, 8.455], [5.11, 2.532, 11.765], [1.023, 2.332, 11.65], [1.22, 8.806, 6.649], [0.84, 5.265, 11.459], [4.82, 5.348, 10.535], [9.922, 4.499, 5.912], [8.8, 5.603, 5.516], [1.813, 5.718, 7.76], [5.887, 7.891, 8.464], [9.25, 7.428, 11.23], [1.003, 3.845, 12.266], [6.743, 6.69, 15.07], [4.932, 5.23, 7.915], [3.539, 5.602, 5.693], [1.857, 9.737, 10.762], [1.354, 1.089, 12.658], [0.9, 5.006, 5.395], [4.871, 9.509, 10.22], [0.71, 9.258, 9.701], [8.033, 7.723, 10.122], [8.68, 8.132, 12.571], [4.967, 3.49, 6.001], [1.839, 7.519, 5.906], [1.526, 9.154, 13.413], [8.409, 1.913, 5.878], [7.998, 6.759, 7.753], [3.024, 1.074, 8.239], [6.069, 5.334, 22.787], [7.181, 3.585, 22.496], [4.764, 0.2, 20.191], [9.902, 10.582, 22.299], [5.624, 8.913, 20.717], [7.511, 1.836, 24.31], [3.35, 1.841, 20.217], [4.702, 1.832, 24.262], [9.901, 3.578, 22.295], [3.405, 10.582, 23.886], [5.72, 5.289, 20.532], [1.933, 10.581, 22.494], [7.182, 10.587, 22.497], [10.133, 7.012, 16.932], [0.817, 1.832, 22.776], [8.601, 5.041, 20.084], [0.819, 8.832, 22.778], [2.26, 8.833, 24.308], [2.26, 1.834, 24.302], [8.657, 3.582, 23.884], [0.819, 5.331, 22.777], [7.197, 5.014, 18.622], [8.709, 1.865, 19.721], [8.42, 9.215, 19.832], [6.07, 8.836, 22.785], [3.35, 4.639, 19.113], [9.149, 7.444, 20.281], [10.379, 7.019, 18.861], [4.653, 10.585, 22.303], [5.037, 7.214, 19.934], [9.96, 3.532, 20.084], [8.656, 10.584, 23.886], [7.513, 5.333, 24.313], [2.766, 1.97, 16.015], [9.954, 1.833, 24.255], [4.703, 5.333, 24.261], [1.931, 7.082, 22.495], [6.066, 1.835, 22.786], [10.448, 10.512, 15.466], [2.018, 2.229, 17.822], [3.405, 7.081, 23.887], [3.403, 3.582, 23.886], [9.854, 10.499, 20.184], [9.9, 7.081, 22.295], [4.703, 8.832, 24.258], [6.001, 9.215, 16.095], [2.26, 5.332, 24.307], [0.179, 2.645, 15.776], [8.044, 3.428, 17.425], [8.659, 7.082, 23.886], [7.513, 8.838, 24.312], [0.714, 1.871, 20.592], [4.616, 3.486, 20.175], [3.043, 7.127, 20.014], [4.652, 7.082, 22.302], [9.955, 5.33, 24.252], [4.652, 3.582, 22.303], [1.932, 3.584, 22.49], [9.955, 8.827, 24.254], [7.412, 5.514, 12.586], [3.271, 10.272, 18.872], [0.898, 5.109, 20.546], [5.899, 1.808, 20.697], [4.496, 9.977, 17.062], [8.17, 0.745, 16.918], [7.181, 7.086, 22.502], [7.245, 1.722, 18.341], [6.674, 7.595, 16.967], [5.864, 0.24, 18.511], [0.257, 8.771, 20.78], [5.447, 5.691, 17.435], [5.958, 3.331, 18.702], [3.31, 4.055, 16.172], [10.051, 2.116, 11.011], [3.673, 6.689, 15.596], [2.676, 10.318, 15.846], [8.023, 9.988, 14.29], [8.298, 5.978, 17.161], [8.407, 4.165, 14.889], [0.628, 0.09, 18.726], [3.638, 5.607, 16.879], [0.059, 5.329, 15.854], [2.044, 5.857, 19.429], [6.019, 1.297, 14.022], [1.959, 6.139, 17.654], [-0.085, 3.925, 18.162], [3.272, 2.298, 14.051], [4.492, 1.449, 16.61], [1.296, 9.463, 15.115], [5.563, 4.166, 14.223], [2.003, 1.127, 19.143], [0.97, 7.994, 15.912], [7.086, 5.174, 14.197], [8.662, 8.478, 16.618], [9.714, 3.874, 16.445], [4.978, 2.497, 13.452], [7.07, 7.065, 19.092], [6.299, 9.359, 12.435], [4.866, 8.094, 18.074], [8.788, 10.084, 15.816]]}, "run_times": ["melt and quench of 2 cells with the learned potential PET-MAD, 64 runs (172 atoms): 2,213 to 8,244 s each on 4 vCPUs (AMD EPYC, Intel Xeon).", "r²SCAN relaxation, 128 runs (172 atoms): 115 to 1,035 s each on 16 vCPUs (AMD EPYC, Intel Xeon).", "HSE06 single point, 4 runs (172 atoms): 483 to 725 s each on 16 vCPUs (AMD EPYC, Intel Xeon)."]}